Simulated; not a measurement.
{"subject": "Diffusion of Sn in place of Al, with one Al vacancy, along the Σ3 (111)[1-10] symmetric tilt boundary of RhAl (CsCl type)", "series": ["Vacancies, alone or with a guest, diffusing along the Σ3 (111)[1-10] symmetric tilt boundary of RhAl (CsCl type), in which the moving element changes", "Diffusion of Sn in place of Al, with one Al vacancy, along grain boundaries of RhAl (CsCl type), in which the boundary changes"], "method": "Plane-wave PAW r²SCAN, at a cutoff of 450 eV, with no spin–orbit coupling, zero-point energy, tunnelling or entropy. The periodic cell has 112 sites and one defect, 8.4 Å from its images. Its size is fixed, as are the atoms at its second boundary, 12.4 Å away. The perfect crystal's cell has 128 sites, and meshes that are about as dense. A learned potential proposed the defect's forms and the hops between them, some of several atoms at once, within about 4.5 Å of the boundary. An optimiser of ours then relaxed on r²SCAN's forces the forms that might be lowest, and the forms and saddles of the lowest routes, aiming at 0.03 eV/Å, on 6 k-points and with a Gaussian smearing of 0.25 eV. Those runs had no spin. It passed by those of the host's hops that the potential, corrected by the case's DFT results, put about 0.3 eV or more under their route's top. Hops in which atoms pass from site to site in a ring round the cell, or that take an antisite about half its width from the rest of the defect, were left out. Each relaxed hop was traced from end to end, in steps that move no atom by more than about 1 Å, so a short one may have no points but its ends and its top. No frequencies were calculated. Each energy is a single point on 39 k-points, with a search for lower electronic states, extrapolated from a smearing of 0.15 eV. There the program solves a few k-points and interpolates to the rest, and the search's trials take a coarser mesh. The other methods are such single points on r²SCAN's deciding structures, on 39 k-points, scaled to their own volume of RhAl: PBEsol (360 eV, lengths × 0.9977) and RPBE (360 eV, lengths × 1.0142). Lengths, charges and moments are r²SCAN's. A route is a chain of hops that carries Sn on without end, at least partly along the named direction, and its migration barrier is its highest point over that defect's lowest form. A guest and its vacancy or extra atom travel together, within about half the cell's width, so routes on which they part are left out. Of the host's atoms only Al was sent from site to site, so forms and routes with antisites weren't sought, though any that turned up count. They could raise or lower the barrier. Each migration barrier counts from the lowest state in its own cell, so where the boundary binds the mover it can have a higher one than the crystal and still carry more.", "known_errors": "In random cases without a gap, a second search, twice as hard and on another potential, changed the easiest direction's value by 0.03 eV on average (2% of the mean value), and by over 0.1 eV in 4 of 32, and the other direction's by 0.02 eV on average (1% of the mean value), and by over 0.1 eV in 3 of 32. In tests, mostly of metals' grain boundaries, a new search in a cell of about twice the area changed the easiest direction's value by 0.15 eV on average (8% of the mean value), and by over 0.1 eV in 7 of 12, and the other direction's by 0.13 eV on average (6% of the mean value), and by over 0.1 eV in 3 of 11. One ordered boundary or interface at 0 K isn't a real one, which is more disordered and has many routes. ", "lab_check": "Too few measurements could be compared to pass or fail our migration barriers in conducting compounds. The mean error of r²SCAN was 1.56 eV for 3 loosely measured activation energies of guests in films of TiN (205% of their size, with all of ours too high). Such measurements disagree widely, and a film may have open gaps between its grains.", "clean_boundary": {"method": "r²SCAN", "crystal": "CsCl type", "sigma": 3, "disorientation_deg": 60.0, "energy_J_m2": 1.667, "excess_volume_A": 0.4, "work_of_separation_J_m2": 3.26, "roomiest_hole_radius_A": 2.08, "roomiest_hole_radius_in_the_bulk_A": 1.67, "repeat_in_coincidence_cells": 1, "found_by": "A search of 989 trials on interatomic potentials, ranked by the learned PET-MAD, varied the grains' slide, the boundary's number of atoms and its repeat, at the crystal's composition. r²SCAN relaxed the lowest candidates, and this is the lowest of those that ended soundly, or the simplest that ties with it."}, "in_the_perfect_crystal": [{"defect": "Sn in place of Al, with one Al vacancy", "searched": {"PET-MAD": {"starts": 20, "forms": 4, "paths": 4}, "r²SCAN": {"forms": 2, "paths": 2}}, "forms": [{"form": "A", "Sn": {"neighbours_A": {"Rh": [2.6, 2.6, 2.6, 2.6, 2.67, 2.67, 2.67, 2.67], "Al": [3.01, 3.01, 3.01, 3.01, 3.11]}, "next_atom_beyond_those_A": 4.12, "Voronoi_volume_A3": 14.4, "from_the_nearest_Al_site_A": 0.1, "Bader_charge_e": 0.73}, "emptiest_Al_site_before_it_was_emptied": {"neighbours_A": {"Rh": [2.58, 2.58, 2.58, 2.58, 2.58, 2.58, 2.58, 2.58], "Al": [2.98, 2.98, 2.98, 2.98, 2.98, 2.98]}, "next_atom_beyond_those_A": 4.21, "Voronoi_volume_A3": 13.2}, "nearest_atom_to_that_site_now_A": 2.59, "Sn_to_that_A": 2.88, "over_the_lowest_form_eV": {"r²SCAN": 0.0}}], "main_hops": [{"hop": 1, "between_forms": ["A", "A"], "atoms_that_move_A": [["Sn", 2.78]], "Sn_at_the_top": {"neighbours_A": {"Rh": [2.41, 2.41, 2.41, 2.41]}, "next_atom_beyond_those_A": 3.32, "Voronoi_volume_A3": 18.2, "Bader_charge_e": 0.92}, "top_over_its_two_ends_eV": {"r²SCAN": [2.49, 2.49]}, "top_over_the_lowest_form_eV": {"r²SCAN": 2.49}}], "lowest_route_in_any_direction": {"hops_in_a_repeat": 5, "repeat_A": 2.98, "highest_hop": 1, "migration_barrier_eV": {"r²SCAN": 2.49, "PBEsol": 2.36, "RPBE": 2.1}}}], "at_the_boundary": [{"defect": "Sn in place of Al, with one Al vacancy", "searched": {"PET-MAD": {"starts": 52, "forms": 18, "paths": 24}, "r²SCAN": {"forms": 7, "paths": 3, "further_tops_looked_at": 1}}, "forms": [{"form": "A", "Sn": {"height_A": 0.0, "neighbours_A": {"Rh": [2.63, 2.63, 2.63, 3.03, 3.03, 3.03, 3.03, 3.03, 3.03]}, "next_atom_beyond_those_A": 3.59, "Voronoi_volume_A3": 18.7, "from_the_nearest_Al_site_A": 1.22}, "emptiest_Al_site_before_it_was_emptied": {"height_A": 1.22, "neighbours_A": {"Al": [2.45, 2.85, 2.85, 2.85], "Rh": [2.46, 2.53, 2.53, 2.53, 2.72, 2.72, 2.72]}, "next_atom_beyond_those_A": 3.99, "Voronoi_volume_A3": 13.6}, "nearest_atom_to_that_site_now_A": 1.22, "Sn_to_that_A": 1.22, "over_the_lowest_form_eV": {"r²SCAN": 0.0}}, {"form": "B", "Sn": {"height_A": 2.58, "neighbours_A": {"Rh": [2.57, 2.57, 2.61, 2.63, 2.69, 2.72, 2.72, 2.77], "Al": [2.91, 2.91, 3.05, 3.05, 3.17]}, "next_atom_beyond_those_A": 3.86, "Voronoi_volume_A3": 14.6, "from_the_nearest_Al_site_A": 0.16}, "emptiest_Al_site_before_it_was_emptied": {"height_A": 1.22, "neighbours_A": {"Al": [2.45, 2.85, 2.85, 2.85], "Rh": [2.46, 2.53, 2.53, 2.53, 2.72, 2.72, 2.72]}, "next_atom_beyond_those_A": 3.99, "Voronoi_volume_A3": 13.6}, "nearest_atom_to_that_site_now_A": 1.71, "Sn_to_that_A": 2.71, "over_the_lowest_form_eV": {"r²SCAN": 1.54}}, {"form": "C", "Sn": {"height_A": 2.6, "neighbours_A": {"Rh": [2.66, 2.66, 2.66, 2.67, 2.67, 2.67, 2.68, 2.74], "Al": [2.87, 2.87, 2.87, 3.07, 3.07, 3.08]}, "next_atom_beyond_those_A": 4.21, "Voronoi_volume_A3": 14.3, "from_the_nearest_Al_site_A": 0.11}, "emptiest_Al_site_before_it_was_emptied": {"height_A": 1.22, "neighbours_A": {"Al": [2.45, 2.85, 2.85, 2.85], "Rh": [2.46, 2.53, 2.53, 2.53, 2.72, 2.72, 2.72]}, "next_atom_beyond_those_A": 3.99, "Voronoi_volume_A3": 13.6}, "nearest_atom_to_that_site_now_A": 1.34, "Sn_to_that_A": 5.05, "host_atoms_well_off_their_sites": 1, "over_the_lowest_form_eV": {"r²SCAN": 1.75}}, {"form": "D", "Sn": {"height_A": 1.17, "neighbours_A": {"Al": [2.51, 2.99, 2.99], "Rh": [2.57, 2.57, 2.57, 2.69, 2.7, 2.81, 2.81]}, "next_atom_beyond_those_A": 3.92, "Voronoi_volume_A3": 15.5, "from_the_nearest_Al_site_A": 0.15}, "emptiest_Al_site_before_it_was_emptied": {"height_A": 2.71, "neighbours_A": {"Rh": [2.55, 2.55, 2.55, 2.62, 2.62, 2.62, 2.65, 2.71], "Al": [2.85, 2.85, 2.85, 3.01, 3.01, 3.01]}, "next_atom_beyond_those_A": 4.21, "Voronoi_volume_A3": 13.3}, "nearest_atom_to_that_site_now_A": 2.58, "Sn_to_that_A": 2.76, "over_the_lowest_form_eV": {"r²SCAN": 2.22}}, {"form": "E", "Sn": {"height_A": 2.67, "neighbours_A": {"Rh": [2.6, 2.6, 2.6, 2.65, 2.65, 2.68, 2.72, 2.76], "Al": [2.9, 2.91, 2.92, 3.03, 3.06, 3.06]}, "next_atom_beyond_those_A": 4.19, "Voronoi_volume_A3": 14.1, "from_the_nearest_Al_site_A": 0.05}, "emptiest_Al_site_before_it_was_emptied": {"height_A": 2.71, "neighbours_A": {"Rh": [2.55, 2.55, 2.55, 2.62, 2.62, 2.62, 2.65, 2.71], "Al": [2.85, 2.85, 2.85, 3.01, 3.01, 3.01]}, "next_atom_beyond_those_A": 4.21, "Voronoi_volume_A3": 13.3}, "nearest_atom_to_that_site_now_A": 2.57, "Sn_to_that_A": 4.21, "over_the_lowest_form_eV": {"r²SCAN": 2.82}}], "main_hops": [{"hop": 1, "between_forms": ["B", "D"], "atoms_that_move_A": [["Sn", 2.61], ["Al", 0.85]], "Sn_at_the_top": {"height_A": 1.61, "neighbours_A": {"Rh": [2.46, 2.46, 2.47, 2.51]}, "next_atom_beyond_those_A": 2.86, "Voronoi_volume_A3": 18.3}, "top_over_its_two_ends_eV": {"r²SCAN": [1.58, 0.89]}, "top_over_the_lowest_form_eV": {"r²SCAN": 3.12}}, {"hop": 2, "between_forms": ["E", "C"], "atoms_that_move_A": [["Al", 2.7], ["Al", 1.1]], "Al_at_the_top": {"height_A": 1.64, "neighbours_A": {"Rh": [2.28, 2.28, 2.35, 2.37]}, "next_atom_beyond_those_A": 2.79, "Voronoi_volume_A3": 16.3}, "top_over_its_two_ends_eV": {"r²SCAN": [0.9, 1.97]}, "top_over_the_lowest_form_eV": {"r²SCAN": 3.72}}], "lowest_route_along_[1-10]": {"hops_in_a_repeat": 10, "repeat_A": {"[1-10]": 2.11, "[11-2]": 3.65}, "highest_hop": 2, "migration_barrier_eV": {"r²SCAN": 3.72, "PBEsol": 3.67, "RPBE": 3.38}}, "lowest_route_along_[11-2]": {"hops_in_a_repeat": 10, "repeat_A": {"[1-10]": 2.11, "[11-2]": 3.65}, "highest_hop": 2, "migration_barrier_eV": {"r²SCAN": 3.72, "PBEsol": 3.67, "RPBE": 3.38}}}], "result": {"in the perfect crystal": {"migration_barrier_eV": {"r²SCAN": 2.49, "PBEsol": 2.36, "RPBE": 2.1}}, "along [1-10]": {"migration_barrier_eV": {"r²SCAN": 3.72, "PBEsol": 3.67, "RPBE": 3.38}}, "along [11-2]": {"migration_barrier_eV": {"r²SCAN": 3.72, "PBEsol": 3.67, "RPBE": 3.38}}, "segregation_energy_eV_negative_if_bound": {"r²SCAN": -2.47, "PBEsol": -2.57, "RPBE": -2.31}, "easiest_top_over_the_lowest_state_in_the_perfect_crystal_eV": {"r²SCAN": 1.25, "PBEsol": 1.1, "RPBE": 1.07}, "easiest_direction_less_the_perfect_crystal_eV": {"r²SCAN": 1.23, "PBEsol": 1.31, "RPBE": 1.28}, "agreement": "The methods agree on the sign. In r²SCAN, PBEsol and RPBE the migration barrier is higher along the boundary. They span 0.08 eV, or 6% of the largest.", "with_the_segregation_energy_counted": {"about": "That difference plus the segregation energy is the change in the activation energy of the flux that this defect carries, while it's dilute and in equilibrium with the perfect crystal. A strongly bound one soon fills its sites, and then gains less. Another defect may carry more.", "easiest_direction_less_the_perfect_crystal_eV": {"r²SCAN": -1.23, "PBEsol": -1.26, "RPBE": -1.03}, "agreement": "The methods agree on the sign. In r²SCAN, PBEsol and RPBE that flux has a lower activation energy along the boundary. They span 0.23 eV, or 18% of the largest."}, "log10_rates": {"about": "The common logarithm of (kT/h) exp(−E/kT), per second, with that migration barrier as E. The prefactor is assumed, and entropies and correlation are left out, so it may be off by a few powers of ten. It's for a defect that is already there.", "at_100_C": {"easiest direction": {"r²SCAN": -37.4, "PBEsol": -36.7, "RPBE": -32.8, "spread": 4.6}, "perfect crystal": {"r²SCAN": -20.7, "PBEsol": -19.0, "RPBE": -15.5, "spread": 5.2}}, "at_400_C": {"easiest direction": {"r²SCAN": -14.7, "PBEsol": -14.3, "RPBE": -12.2, "spread": 2.5}, "perfect crystal": {"r²SCAN": -5.5, "PBEsol": -4.5, "RPBE": -2.6, "spread": 2.9}}}}, "structures": {"of": "Sn in place of Al, with one Al vacancy, at the boundary, relaxed in r²SCAN", "cell_A": [[8.4246, 0.0, 0.0], [4.2123, 7.2959, 0.0], [0.0, 0.0, 24.8671]], "boundary_at_z_A": 12.43, "symbols": "Rh Rh Rh Rh Rh Rh Rh Rh Rh Rh Rh Rh Al Al Al Al Al Al Al Al Rh Rh Rh Rh Rh Rh Rh Rh Rh Rh Rh Rh Rh Rh Rh Rh Rh Rh Rh Rh Rh Rh Rh Rh Rh Rh Rh Rh Rh Rh Rh Rh Rh Rh Rh Rh Rh Rh Rh Rh Rh Rh Rh Rh Al Al Al Al Al Al Al Al Al Al Al Al Al Al Al Al Al Al Al Al Al Al Al Al Al Al Al Al Al Al Al Al Al Al Al Al Al Al Al Al Al Al Al Al Al Al Sn", "lowest_form_A": [[2.11, 1.22, 0.0], [4.21, 2.43, 1.93], [4.21, 2.43, 22.93], [4.21, 4.86, 0.0], [6.32, 6.08, 1.93], [6.32, 6.08, 22.93], [6.32, 1.22, 0.0], [8.43, 2.43, 1.93], [8.43, 2.43, 22.93], [8.43, 4.86, 0.0], [10.53, 6.08, 1.93], [10.53, 6.08, 22.93], [0.0, 0.0, 1.22], [0.0, 0.0, 23.64], [2.11, 3.65, 1.22], [2.11, 3.65, 23.64], [4.21, 0.0, 1.22], [4.21, 0.0, 23.64], [6.32, 3.65, 1.22], [6.32, 3.65, 23.64], [0.0, 0.0, 3.69], [2.1, 1.21, 5.38], [4.21, 2.43, 7.11], [0.0, -0.0, 8.82], [2.08, 1.19, 10.58], [4.21, 2.43, 12.43], [2.08, 1.19, 14.29], [0.0, -0.0, 16.05], [4.21, 2.43, 17.76], [2.1, 1.21, 19.48], [0.0, 0.0, 21.17], [2.11, 3.65, 3.69], [4.21, 4.86, 5.38], [6.32, 6.08, 7.1], [2.11, 3.64, 8.78], [4.21, 4.89, 10.58], [6.49, 5.98, 12.43], [4.21, 4.89, 14.29], [2.11, 3.64, 16.09], [6.32, 6.08, 17.77], [4.21, 4.86, 19.48], [2.11, 3.65, 21.18], [4.21, 0.0, 3.69], [6.32, 1.21, 5.38], [8.43, 2.43, 7.1], [4.21, 0.0, 8.78], [6.35, 1.19, 10.58], [8.42, 2.63, 12.43], [6.35, 1.19, 14.29], [4.21, 0.0, 16.09], [8.42, 2.43, 17.77], [6.32, 1.21, 19.48], [4.21, 0.0, 21.18], [6.32, 3.65, 3.69], [8.43, 4.86, 5.37], [10.53, 6.08, 7.1], [6.31, 3.64, 8.78], [8.43, 4.86, 10.48], [10.36, 5.98, 12.43], [8.42, 4.86, 14.38], [6.31, 3.64, 16.09], [10.53, 6.08, 17.77], [8.42, 4.86, 19.5], [6.32, 3.65, 21.18], [2.1, 1.22, 2.72], [4.21, 2.43, 4.5], [0.0, -0.0, 6.28], [2.1, 1.21, 8.01], [4.21, 2.43, 9.78], [4.21, 2.43, 15.09], [2.1, 1.21, 16.86], [0.0, -0.0, 18.59], [4.21, 2.43, 20.37], [2.11, 1.22, 22.14], [4.21, 4.86, 2.72], [6.32, 6.08, 4.5], [2.11, 3.64, 6.24], [4.21, 4.87, 8.01], [6.29, 6.09, 9.76], [2.11, 3.64, 11.21], [2.11, 3.64, 13.65], [6.29, 6.09, 15.11], [4.21, 4.87, 16.86], [2.11, 3.64, 18.63], [6.32, 6.08, 20.37], [4.21, 4.86, 22.14], [6.32, 1.22, 2.72], [8.43, 2.43, 4.5], [4.21, 0.0, 6.24], [6.33, 1.21, 8.01], [8.43, 2.4, 9.76], [4.21, 0.0, 11.21], [4.21, 0.0, 13.65], [8.42, 2.4, 15.11], [6.33, 1.21, 16.86], [4.21, 0.0, 18.63], [8.42, 2.43, 20.37], [6.32, 1.22, 22.14], [8.42, 4.86, 2.72], [10.53, 6.08, 4.5], [6.32, 3.64, 6.24], [8.43, 4.86, 7.97], [10.56, 6.09, 9.76], [6.31, 3.64, 11.21], [6.31, 3.64, 13.65], [10.56, 6.09, 15.11], [8.42, 4.86, 16.9], [6.32, 3.64, 18.63], [10.53, 6.08, 20.37], [8.43, 4.86, 22.15], [0.0, -0.0, 12.44]], "top_of_the_easiest_route_A": [[2.11, 1.22, 0.0], [4.21, 2.43, 1.93], [4.21, 2.43, 22.93], [4.21, 4.86, 0.0], [6.32, 6.08, 1.93], [6.32, 6.08, 22.93], [6.32, 1.22, 0.0], [8.43, 2.43, 1.93], [8.43, 2.43, 22.93], [8.43, 4.86, 0.0], [10.53, 6.08, 1.93], [10.53, 6.08, 22.93], [0.0, 0.0, 1.22], [0.0, 0.0, 23.64], [2.11, 3.65, 1.22], [2.11, 3.65, 23.64], [4.21, 0.0, 1.22], [4.21, 0.0, 23.64], [6.32, 3.65, 1.22], [6.32, 3.65, 23.64], [-0.0, 0.0, 3.68], [2.1, 1.23, 5.36], [4.19, 2.44, 7.05], [-0.05, 0.02, 8.74], [2.11, 1.4, 10.58], [4.25, 2.41, 12.55], [2.1, 1.19, 14.35], [0.01, -0.01, 16.05], [4.22, 2.42, 17.8], [2.11, 1.21, 19.51], [0.0, -0.0, 21.18], [2.1, 3.65, 3.67], [4.2, 4.86, 5.36], [6.31, 6.08, 7.05], [2.05, 3.68, 8.74], [4.05, 4.76, 10.58], [6.46, 6.0, 12.64], [4.23, 4.88, 14.35], [2.13, 3.63, 16.12], [6.32, 6.07, 17.8], [4.22, 4.86, 19.51], [2.11, 3.64, 21.19], [4.21, 0.0, 3.68], [6.31, 1.22, 5.36], [8.41, 2.44, 7.07], [4.21, -0.03, 8.75], [6.41, 1.16, 10.67], [8.4, 2.54, 12.5], [6.35, 1.19, 14.36], [4.23, -0.01, 16.13], [8.44, 2.42, 17.79], [6.33, 1.21, 19.51], [4.22, -0.0, 21.19], [6.31, 3.65, 3.68], [8.42, 4.86, 5.35], [10.52, 6.08, 7.07], [6.34, 3.65, 8.75], [8.36, 4.9, 10.47], [10.42, 6.04, 12.5], [8.46, 4.84, 14.43], [6.33, 3.63, 16.13], [10.54, 6.07, 17.79], [8.43, 4.86, 19.51], [6.32, 3.64, 21.19], [2.1, 1.22, 2.72], [4.21, 2.43, 4.48], [-0.0, -0.0, 6.22], [2.07, 1.18, 7.98], [0.98, -0.57, 10.8], [-0.03, 0.02, 13.32], [4.22, 2.42, 15.16], [2.11, 1.2, 16.9], [0.01, -0.01, 18.62], [4.22, 2.43, 20.39], [2.11, 1.22, 22.16], [4.21, 4.87, 2.72], [6.31, 6.08, 4.5], [2.09, 3.65, 6.22], [4.23, 4.91, 7.98], [1.89, 3.77, 11.25], [2.15, 3.62, 13.67], [6.32, 6.07, 15.19], [4.22, 4.86, 16.9], [2.12, 3.64, 18.65], [6.32, 6.08, 20.39], [4.21, 4.86, 22.15], [6.32, 1.22, 2.72], [8.42, 2.43, 4.48], [4.2, 0.0, 6.22], [6.32, 1.21, 7.98], [8.38, 2.41, 9.76], [4.12, -0.07, 11.23], [4.25, 0.0, 13.68], [8.44, 2.4, 15.14], [6.34, 1.2, 16.9], [4.22, -0.0, 18.65], [8.43, 2.43, 20.39], [6.32, 1.21, 22.16], [8.42, 4.86, 2.71], [10.53, 6.08, 4.48], [6.31, 3.66, 6.22], [8.39, 4.88, 7.95], [10.52, 6.12, 9.76], [6.33, 3.76, 11.23], [6.33, 3.61, 13.68], [10.56, 6.07, 15.14], [8.44, 4.85, 16.93], [6.32, 3.64, 18.65], [10.54, 6.08, 20.39], [8.43, 4.86, 22.16], [4.29, 2.38, 9.75]]}, "run_times": ["search for forms and paths on the learned potential PET-MAD (111 atoms): 484 s on 16 vCPUs (AMD EPYC).", "force constants on the learned potential PET-MAD, from which DFT's optimiser starts, 4 runs (111 atoms): 37 to 80 s each on 8 vCPUs (AMD EPYC, Intel Xeon).", "r²SCAN relaxations of forms, paths and saddles in the DFT code, 4 runs (111 atoms): 19 to 47 s each on one H100.", "search for forms and paths on the learned potential PET-MAD, 7 runs (111 to 127 atoms): 3 to 146 s each on 8 vCPUs (AMD EPYC, Intel Xeon).", "r²SCAN single point, with a search for lower electronic states, in the DFT code, 8 runs (111 to 112 atoms): 698 to 862 s each on 8 vCPUs (AMD EPYC 9755, Intel Xeon).", "PBEsol stresses of the perfect crystal, for its lattice, in the DFT code (2 atoms): 10 s on 16 vCPUs (AMD EPYC).", "PBEsol single point, with a search for lower electronic states, in the DFT code, 3 runs (111 to 112 atoms): 338 to 423 s each on 8 vCPUs (AMD EPYC 9755, Intel Xeon).", "RPBE stresses of the perfect crystal, for its lattice, in the DFT code (2 atoms): 8 s on 16 vCPUs (AMD EPYC).", "RPBE single point, with a search for lower electronic states, in the DFT code, 3 runs (111 to 112 atoms): 334 to 400 s each on 8 vCPUs (AMD EPYC, AMD EPYC 9755).", "r²SCAN relaxations of forms, paths and saddles in the DFT code, 4 runs (127 atoms): 294 to 401 s each on 8 vCPUs (AMD EPYC 9755).", "r²SCAN single point, with a search for lower electronic states, in the DFT code, 2 runs (127 atoms): 33 to 38 s each on one H100.", "PBEsol single point, with a search for lower electronic states, in the DFT code, 2 runs (127 atoms): 21 to 28 s each on one H100.", "RPBE single point, with a search for lower electronic states, in the DFT code, 2 runs (127 atoms): 18 to 20 s each on one H100.", "r²SCAN single point, with a search for lower electronic states, in the DFT code (128 atoms): 207 s on 16 vCPUs (AMD EPYC).", "PBEsol single point, with a search for lower electronic states, in the DFT code (128 atoms): 87 s on 16 vCPUs (AMD EPYC).", "RPBE single point, with a search for lower electronic states, in the DFT code (128 atoms): 80 s on 16 vCPUs (AMD EPYC)."]}